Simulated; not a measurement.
{"formula": "BiVO2(SeO3)2", "space_group": "P2_1/c", "property": "each d shell's own U and V, and the gap and moments with them", "method": {"name": "linear response for U and V in r²SCAN, starting from the crystal as relaxed in r²SCAN", "program": "dft", "settings": {"element": "V"}, "run_in": "r²SCAN+U+V", "as_run": ["The DFT code calculated U and V by linear response in r²SCAN, without spin and with no atom moved, and repeated that until they were self-consistent."], "by_quantity": ["band gap: r²SCAN with its own U and V"], "in_general": "U, the repulsion within a d shell, and V, that with the ligands' p shells, come from their occupations' response to shifted levels, self-consistently in r²SCAN, on the ground state's structure and magnetic order. A U belongs to its functional and orbitals, here the 2+ ions'. Gaps missed measured ones by 0.4 eV on average in chlorides, bromides and chalcogenides, and 1 in oxides. MnF₂'s is over 3 eV too narrow. The DFT code calculates the states, their responses and each U and V. Our own scripts take means, gaps and orbitals' shares from its outputs, and the middle of any V that it gives only as a range.", "caveats": ["U and V are calculated, but the orbitals on which they act were chosen here partly for giving gaps nearer to some measured ones, perhaps including this crystal's."]}, "notes": ["The DFT code calculated U and V by linear response in r²SCAN, without spin and with no atom moved, and repeated that until they were self-consistent."], "structure": {"cell": {"a": 6.836, "b": 7.13, "c": 27.323, "beta": 90.32}, "sites": [["Bi", "4e", 0.0726, 0.234, 0.2876], ["Bi", "4e", 0.3831, 0.7288, 0.3197], ["V", "4e", 0.3692, 0.0387, 0.5565], ["V", "4e", 0.394, 0.5216, 0.5583], ["Se", "4e", 0.0193, 0.2497, 0.4244], ["Se", "4e", 0.111, 0.2336, 0.1686], ["Se", "4e", 0.2096, 0.7488, 0.9565], ["Se", "4e", 0.4577, 0.7343, 0.1824], ["O", "4e", 0.0111, 0.5911, 0.8015], ["O", "4e", 0.0269, 0.564, 0.3033], ["O", "4e", 0.0424, 0.7373, 0.1352], ["O", "4e", 0.1065, 0.5617, 0.0522], ["O", "4e", 0.1122, 0.5586, 0.5561], ["O", "4e", 0.2006, 0.7443, 0.396], ["O", "4e", 0.3062, 0.2471, 0.0375], ["O", "4e", 0.3081, 0.2213, 0.2077], ["O", "4e", 0.3076, 0.7314, 0.2319], ["O", "4e", 0.3617, 0.5606, 0.4712], ["O", "4e", 0.3642, 0.558, 0.968], ["O", "4e", 0.3721, 0.0622, 0.3055], ["O", "4e", 0.373, 0.0947, 0.803], ["O", "4e", 0.4075, 0.0698, 0.6145], ["O", "4e", 0.4318, 0.0432, 0.1148], ["O", "4e", 0.4374, 0.7515, 0.5585]], "relaxed_in": "r²SCAN", "starting_structure": "a measured one from the Crystallography Open Database"}, "values": {"mean_U_by_linear_response_in_r²SCAN_in_eV": 7.0, "mean_V_to_the_ligands_by_linear_response_in_r²SCAN_in_eV": 1.38, "band_gap_by_r²SCAN+U+V_in_eV": 3.72, "band_gap_by_r²SCAN+U_with_its_own_U_and_no_V_in_eV": 3.05, "largest_moment_of_an_atom_by_r²SCAN+U+V_in_μB": 0}, "notes_on_the_results": {"notes": ["U: V1 6.96 and V2 7.04 eV. V: V–O 1.49 eV at 1.62 Å and 0.79 eV at 2.51 Å, with 0.86 to 1.58 eV at lengths between.", "Raising the d levels of one V atom drives electrons out of its shell at 0.458 per eV with the potential held, and at 0.116 once the other electrons have responded. U is roughly the difference of those two rates' reciprocals.", "Occupations of the natural d orbitals, out of 1: V1, 2.96 electrons, 0.39, 0.33, 0.28, 0.25, 0.23 of each spin; V2, 2.95 electrons, 0.38, 0.34, 0.27, 0.25, 0.23 of each spin.", "Band gap: U and V give 3.72 eV, the same U alone gives 3.05 eV, and plain r²SCAN gives 2.52 eV.", "Within 0.3 eV of the k-mesh's band edges, the valence band is 75% O p, 6% Se p and 18% other orbitals, and the conduction band 61% V d, 17% O p and 11% Se p. Here d is counted on the 2+ ions' orbitals, and the other orbitals are all the rest, such as s bands and the other cations' empty shells."]}, "run_times": {"this_calculation": ["r²SCAN+U+V self-consistent Hubbard parameters by DFPT with ground states and bands (96 atoms, 4 k-points, 4-point q-mesh): 5.1 h on 60 vCPUs (AMD EPYC)."]}}